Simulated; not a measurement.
{"formula": "EuTiO3Br", "space_group": "C2/m", "property": "effective masses", "method": {"name": "r²SCAN without spin–orbit coupling or phonons, as the bare bands' conductivity masses, averaged over each edge's carriers at 300 K", "program": "The DFT code and BoltzTraP2 26.3.1"}, "notes": ["A carrier's mass is the harmonic mean over directions.", "The distance to the next band is the least at one k-point, among the states within 0.1 eV of the edge.", "A density-of-states mass is that of one band with both spins which would hold as many carriers.", "Spin–orbit coupling on its heavy atoms can change the masses markedly.", "The moments are held in their order, which a real crystal may have lost at 300 K. Another order, even of nearly the same energy, can halve or double a heavy mass.", "Coordinates of k are in the reciprocal axes of the conventional cell.", "The remaining notes are on the crystal's structure and ground state.", "r²SCAN puts Eu's filled 4f levels too high, which narrows the gap of a compound of divalent Eu or closes it, and its volume can be 5% too small. It also binds trivalent Eu too weakly, by about 0.6 eV for each Eu atom beyond its usual error, in our test against measurement.", "Beside the open 4f shell of trivalent Ce, Eu or Yb, the gap in r²SCAN usually opens at the 4f levels, and was 4 to 8 times too narrow in our tests on five oxides.", "r²SCAN can choose the wrong magnetic order, or give one to a crystal that really has none."], "caution": "Some of these results are doubtful; see the notes after them.", "values": {"electron_mass_mₑ": 6.0, "electron_masses_by_direction_mₑ": {"along b": 3.6, "at 14° from a": 6.3, "at 14° from the normal to the ab plane": 14}, "electron_density_of_states_mass_mₑ": 4.8, "effective_density_of_conduction_states_at_300_K_per_cm3": 2.7e+20, "conduction_bottom_at": "near k = (0.21, 0, 0.25)", "distance_to_the_next_conduction_band_of_its_spin_eV": 0.01, "distance_to_the_conduction_bottom_of_the_other_spin_eV": 2.82, "hole_mass_mₑ": 3.7, "hole_masses_by_direction_mₑ": {"along b": 2.4, "at 17° from the normal to the ab plane": 3.5, "at 17° from a": 9.0}, "hole_density_of_states_mass_mₑ": 4.5, "effective_density_of_valence_states_at_300_K_per_cm3": 2.4e+20, "valence_top_at": "near k = (0.36, 0, −0.12)", "distance_to_the_next_valence_band_of_its_spin_eV": 0.0, "distance_to_the_valence_top_of_the_other_spin_eV": 0.42}, "structure": {"cell": {"a": 9.864, "b": 3.926, "c": 10.509, "beta": 106.14}, "sites": [["Eu", "4i", 0.2238, 0, 0.2183], ["Ti", "4i", 0.3794, 0, 0.5623], ["O", "4i", 0.1693, 0, 0.442], ["O", "4i", 0.3478, 0, 0.7292], ["O", "4i", 0.4254, 0, 0.3841], ["Br", "4i", 0.1078, 0, 0.8991]], "relaxed_in": "r²SCAN", "starting_structure": "a calculated one, made by putting other elements into a structure from the Materials Project or the Crystallography Open Database and relaxing it with the learned potential PET-OMat"}, "ground_state": {"method": "r²SCAN", "program": "dft", "energy_above_hull_meV_per_atom": 1, "magnetic_order": "ferromagnetic", "kind_of_order_is_decided_in_this_method": false}, "notes_on_the_results": {"notes": ["HSE06 puts the conduction bottom at Γ, so the electrons' masses may differ from these.", "HSE06 puts the valence top near k = (0.67, 0, −0.17), so the holes' masses may differ from these.", "The gap of these bands, 0.28 eV, is well under HSE06's, 2.60, so their edges may be other states than the real ones, or have other shapes.", "The remaining notes are on the crystal's structure and ground state.", "Its Eu has a moment of about 6 μB, which marks it as trivalent, or nearly so. The real trivalent ion has no moment in its ground state, since its orbital moment, which is left out here, cancels its spin. r²SCAN also puts its one empty majority-spin 4f level at or just above the Fermi level, which closes any real gap or makes it far too narrow.", "The magnetic order is undecided, since the lowest states are too close to rank with confidence.", "The gap depends on the order: in r²SCAN and on the same k-points, another state, with opposed spins and no net moment, has a gap that is 0.09 eV wider."], "on_the_method": {"known_error": "We have no test on magnets or on bands as narrow as its electrons' and holes', whose masses depend strongly on the functional, and whose real carriers often hop as small polarons."}}, "run_times": {"this_property": ["r²SCAN single point with band energies, 6 runs (12 atoms, 200 k-points, spin-polarised): from 13 s (bands at 2 k-points) to 38 s (bands at 259 k-points) on 16 vCPUs (Intel Xeon), summing to 2.9 min.", "BoltzTraP2, band interpolation and Boltzmann transport (12 atoms, 9 bands, 596 irreducible k-points): 7 s on 4 vCPUs (AMD EPYC).", "Together these used 47 vCPU-minutes."]}}